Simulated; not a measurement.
{"material": "YNi on InAs(110)", "family": "metallic compounds on III–V and II–VI semiconductors", "design": {"semiconductor": "InAs", "face": "(110)", "contact": "YNi"}, "name": "YNi on InAs(110)", "semiconductor": "InAs", "semiconductor_face": "(110)", "contact": "YNi", "contact_structure": "relaxed from COD 2106095", "contact_space_group": "Pnma", "spin": "none, so any magnetic order is left out", "terminating_element": null, "segregated_element": null, "method": "Periodic cells of alternating semiconductor and contact, each with two interfaces and its own orientation of the contact, which takes the strain. The learned potential PET-MAD chose each cell's endings and arrangement. Our DFT code then relaxed all but the semiconductor's middle in r²SCAN (PAW, 480 eV). A barrier joins r²SCAN's Fermi level to the bulk's HSE06 band edges through the electrostatic potential in that middle, with spin–orbit coupling in the valence edge. It and the interface energy are means of the cell's two interfaces. The interface energy is against the bulk semiconductor and the strained contact, whose strain energy is the learned potential's, at the chemical potentials given, which are in the middle of any range that is left free, and against the pure element for any added atoms. That with no reservoir has each cell at the potentials that favour it least, of those that the two crystals allow. A relaxation has settled once its forces are under 0.12 eV/Å and the next step promises under 0.03 eV, or once they are under 0.35 eV/Å and two steps have gained under 0.03 eV.", "check_against_measurements": {"summary": "This method failed its comparison with measurements on such contacts. Against 47 published barriers of cleanly laid contacts on III–V crystals, nearly all pure metals and two on an antimony-covered face, it was 0.30 eV off (root mean square), and 0.19 eV too low on average. The difference between two contacts on one crystal was 0.22 eV off, which is worse than the 0.17 eV of predicting none, though the difference between two semiconductors under one metal did beat that. These compounds, the ordered alloys and interface energies are unchecked. So these values are this method's, and aren't known to be a real contact's.", "properties": {}}, "notes": ["arsenic's chemical potential is against its layers as r²SCAN relaxed them, which lie much further apart than in grey arsenic", "every interface is clean and at 0 K; the search lets the outer 3 to 4 Å of each crystal mix, which for a reactive metal can take up most or all of the contact, as that may be only 11 Å thick", "the search is short and can miss the lowest arrangement, and the barriers have no image lowering or band bending", "the k-mesh is shifted to leave out the zone's centre, so states at a band's very edge aren't sampled; a negative barrier means that the Fermi level lies in the band, and its size is rough", "VASP supplied the band edges' small steps from the k-mesh to the true extrema, and the spin–orbit shift"], "caution": "Some of these results are doubtful; see the notes after them.", "electron_barrier_eV": -0.54, "hole_barrier_eV": 0.79, "hse06_band_gap_eV": 0.25, "interface_energy_J_per_m2": -1.04, "interface_energy_with_no_reservoir_J_per_m2": -0.77, "values_are": "means over the cells", "cells_without_a_result": 0, "barrier_standard_error_eV": 0.14, "barrier_standard_error_is": "from the difference between a cell's two interfaces", "chemical_potentials_against_the_elements_eV": {"In": -0.39, "As": -0.39, "Y": -0.39, "Ni": -0.39}, "cells": [{"contact_face": "(101)", "contact_strains_percent": [0.0, -4.5], "area_angstrom2": 105.5, "formula": "As50In48Ni36Y44", "electron_barrier_eV": -0.55, "hole_barrier_eV": 0.79, "interface_energy_J_per_m2": -1.14, "rough_electron_barriers_at_the_semiconductors_upper_and_lower_faces_from_the_field_in_its_middle_eV": [-0.78, -0.31], "depth_of_the_deepest_atom_whose_bonding_differs_from_the_bulks_angstrom": 6.5, "k_mesh": [4, 2, 1], "largest_force_eV_per_angstrom": 0.093, "relaxation_settled": true, "thickest_mixed_layer_angstrom": 6.2, "contact_atoms": 80, "contact_atoms_over_3.6_angstrom_from_the_semiconductors": 30, "structure_from_the_learned_potential": {"lattice_angstrom": [[8.638, 0.0, 0.0], [0.0, 12.216, 0.0], [0.441, -0.9, 40.963]], "species": ["Y", "Y", "Y", "Ni", "Ni", "Ni", "Ni", "Ni", "Ni", "Ni", "Ni", "Ni", "Ni", "In", "As", "As", "Y", "Y", "Ni", "Y", "Y", "Y", "Y", "As", "As", "As", "As", "Y", "In", "As", "As", "Ni", "In", "Y", "In", "In", "Y", "In", "As", "In", "As", "In", "As", "As", "As", "In", "As", "In", "In", "In", "In", "As", "In", "As", "In", "As", "In", "As", "In", "As", "In", "As", "In", "As", "In", "As", "In", "As", "In", "As", "In", "As", "In", "As", "In", "As", "In", "As", "In", "As", "In", "As", "In", "As", "In", "As", "In", "As", "In", "As", "In", "As", "In", "As", "In", "As", "In", "As", "In", "As", "In", "In", "As", "As", "In", "As", "In", "As", "In", "In", "As", "Y", "In", "Y", "Y", "In", "In", "As", "Y", "In", "Y", "In", "As", "As", "Y", "Ni", "Y", "Y", "As", "As", "Y", "Y", "Y", "Ni", "Ni", "Ni", "Ni", "Ni", "Ni", "As", "Ni", "Ni", "Ni", "Ni", "Ni", "Y", "Y", "Y", "Y", "Y", "Y", "Y", "Y", "Y", "Y", "Y", "Y", "Ni", "Ni", "Ni", "Ni", "Ni", "Ni", "Ni", "Ni", "Ni", "Ni", "Ni", "Ni", "Y", "Y", "Y", "Y", "Y", "Y", "Y", "Y", "Y"], "cartesian_positions_angstrom": [[4.644, 10.909, -16.842], [4.475, 6.798, -16.676], [4.554, 2.696, -16.735], [6.548, 0.66, -16.649], [6.526, 8.749, -16.576], [6.44, 4.68, -16.524], [1.778, 2.73, -16.389], [1.719, 6.749, -16.252], [1.871, 10.837, -16.209], [3.026, 0.664, -15.598], [2.908, 4.773, -15.464], [7.043, 10.833, -15.393], [6.897, 2.64, -15.309], [0.313, 8.817, -15.319], [3.302, 9.138, -15.102], [6.798, 6.56, -15.09], [0.364, 0.77, -14.885], [0.268, 4.527, -14.638], [2.984, 2.706, -14.302], [5.469, 0.46, -13.889], [5.286, 4.506, -13.587], [5.804, 8.862, -13.577], [2.648, 6.88, -13.546], [8.042, 10.732, -13.348], [2.713, 0.809, -13.112], [7.426, 2.517, -12.991], [2.499, 4.2, -12.623], [2.129, 10.443, -12.572], [8.499, 7.419, -12.506], [4.749, 6.884, -11.768], [5.07, 10.858, -11.529], [1.034, 5.46, -11.299], [6.732, 0.704, -10.774], [1.122, 2.235, -11.016], [2.169, 7.82, -10.451], [7.379, 9.545, -10.554], [6.818, 6.422, -10.097], [3.494, 4.887, -10.08], [0.487, 11.563, -10.072], [6.079, 3.258, -9.548], [8.634, 4.382, -9.513], [3.245, 10.457, -9.44], [2.165, 1.862, -7.812], [6.531, 7.774, -7.705], [2.219, 7.671, -7.671], [4.371, 6.112, -7.51], [6.382, 1.477, -7.525], [0.145, 0.184, -7.475], [4.088, 0.1, -7.444], [0.102, 6.138, -7.421], [2.16, 3.054, -5.399], [0.0, 10.689, -5.399], [2.16, 9.162, -5.399], [0.0, 4.581, -5.399], [6.478, 3.054, -5.399], [4.319, 10.689, -5.399], [6.478, 9.162, -5.399], [4.319, 4.581, -5.399], [4.319, 6.108, -3.239], [2.16, 1.527, -3.239], [4.319, 12.216, -3.239], [2.16, 7.635, -3.239], [0.0, 6.108, -3.239], [6.478, 1.527, -3.239], [0.0, 12.216, -3.239], [6.478, 7.635, -3.239], [6.478, 9.162, -1.08], [4.319, 4.581, -1.08], [6.478, 3.054, -1.08], [4.319, 10.689, -1.08], [2.16, 9.162, -1.08], [0.0, 4.581, -1.08], [2.16, 3.054, -1.08], [0.0, 10.689, -1.08], [0.0, 0.0, 1.08], [6.478, 7.635, 1.08], [0.0, 6.108, 1.08], [6.478, 1.527, 1.08], [4.319, 0.0, 1.08], [2.16, 7.635, 1.08], [4.319, 6.108, 1.08], [2.16, 1.527, 1.08], [2.16, 3.054, 3.239], [0.0, 10.689, 3.239], [2.16, 9.162, 3.239], [0.0, 4.581, 3.239], [6.478, 3.054, 3.239], [4.319, 10.689, 3.239], [6.478, 9.162, 3.239], [4.319, 4.581, 3.239], [4.319, 6.108, 5.399], [2.16, 1.527, 5.399], [4.319, 0.0, 5.399], [2.16, 7.635, 5.399], [0.0, 6.108, 5.399], [6.478, 1.527, 5.399], [0.0, 0.0, 5.399], [6.478, 7.635, 5.399], [1.947, 9.326, 7.319], [4.325, 4.564, 7.544], [6.482, 9.131, 7.577], [6.555, 3.097, 7.596], [4.223, 10.778, 7.647], [8.478, 10.86, 7.667], [2.318, 2.821, 7.679], [0.198, 4.301, 8.374], [3.548, 0.776, 9.287], [1.868, 7.801, 9.549], [6.595, 7.293, 9.698], [3.979, 6.028, 9.71], [6.103, 1.712, 9.885], [4.026, 9.418, 10.118], [0.515, 10.275, 10.255], [0.201, 2.105, 10.535], [0.472, 5.856, 10.96], [2.473, 11.831, 11.62], [6.889, 9.436, 11.732], [3.25, 4.564, 11.998], [5.511, 12.191, 12.012], [5.82, 3.129, 12.26], [5.513, 6.529, 12.524], [8.512, 12.026, 12.878], [8.574, 3.786, 12.986], [8.431, 7.695, 13.265], [2.321, 1.965, 13.913], [4.412, 4.036, 14.182], [2.104, 9.91, 14.158], [2.105, 5.958, 14.243], [4.323, 7.981, 14.555], [4.528, 12.027, 14.616], [7.154, 1.773, 14.92], [7.067, 9.922, 15.028], [7.353, 5.808, 15.211], [0.596, 3.774, 15.332], [0.486, 11.942, 15.467], [0.462, 7.99, 15.578], [4.563, 5.939, 15.759], [4.466, 1.882, 15.769], [4.452, 9.983, 15.879], [5.59, 3.862, 16.352], [5.712, 7.939, 16.642], [5.7, 12.014, 16.702], [0.924, 1.787, 16.668], [0.917, 9.987, 16.818], [0.919, 5.861, 16.891], [2.786, 3.864, 16.966], [2.847, 12.031, 17.011], [2.846, 7.939, 17.106], [8.055, 12.034, 18.111], [8.099, 3.781, 18.089], [8.049, 7.91, 18.18], [5.196, 1.838, 18.611], [5.215, 5.887, 18.625], [5.268, 9.952, 18.63], [1.787, 1.821, 19.817], [1.772, 5.872, 19.848], [1.764, 9.979, 19.811], [3.708, 12.006, 19.922], [3.684, 3.863, 19.98], [3.688, 7.92, 20.0], [7.661, 1.855, 20.202], [7.665, 5.847, 20.23], [7.676, 9.948, 20.254], [0.19, 12.016, 20.979], [0.196, 3.854, 20.984], [0.218, 7.898, 21.027], [4.145, 1.827, 21.339], [4.118, 5.912, 21.399], [4.167, 9.945, 21.313], [6.105, 12.029, 21.399], [6.071, 3.869, 21.464], [6.106, 7.87, 21.473], [2.627, 11.981, 22.636], [2.608, 3.861, 22.704], [2.596, 7.953, 22.73], [8.451, 1.848, 23.068], [8.435, 5.852, 23.168], [8.485, 9.941, 23.054]]}, "structure_relaxed_in_r2scan": {"lattice_angstrom": [[8.638, 0.0, 0.0], [0.0, 12.216, 0.0], [0.41, -0.88, 40.968]], "species": ["Y", "Y", "Y", "Ni", "Ni", "Ni", "Ni", "Ni", "Ni", "Ni", "Ni", "Ni", "Ni", "In", "As", "As", "Y", "Y", "Ni", "Y", "Y", "Y", "Y", "As", "As", "As", "As", "Y", "In", "As", "As", "Ni", "In", "Y", "In", "In", "Y", "In", "As", "In", "As", "In", "As", "As", "As", "In", "As", "In", "In", "In", "In", "As", "In", "As", "In", "As", "In", "As", "In", "As", "In", "As", "In", "As", "In", "As", "In", "As", "In", "As", "In", "As", "In", "As", "In", "As", "In", "As", "In", "As", "In", "As", "In", "As", "In", "As", "In", "As", "In", "As", "In", "As", "In", "As", "In", "As", "In", "As", "In", "As", "In", "In", "As", "As", "In", "As", "In", "As", "In", "In", "As", "Y", "In", "Y", "Y", "In", "In", "As", "Y", "In", "Y", "In", "As", "As", "Y", "Ni", "Y", "Y", "As", "As", "Y", "Y", "Y", "Ni", "Ni", "Ni", "Ni", "Ni", "Ni", "As", "Ni", "Ni", "Ni", "Ni", "Ni", "Y", "Y", "Y", "Y", "Y", "Y", "Y", "Y", "Y", "Y", "Y", "Y", "Ni", "Ni", "Ni", "Ni", "Ni", "Ni", "Ni", "Ni", "Ni", "Ni", "Ni", "Ni", "Y", "Y", "Y", "Y", "Y", "Y", "Y", "Y", "Y"], "cartesian_positions_angstrom": [[4.661, 10.884, -16.828], [4.499, 6.757, -16.693], [4.568, 2.669, -16.723], [6.569, 0.641, -16.628], [6.517, 8.752, -16.628], [6.462, 4.666, -16.545], [1.797, 2.678, -16.388], [1.759, 6.781, -16.231], [1.849, 10.83, -16.201], [3.041, 0.628, -15.554], [2.896, 4.761, -15.479], [7.083, 10.839, -15.386], [6.918, 2.635, -15.317], [0.296, 8.802, -15.324], [3.297, 9.084, -15.136], [6.789, 6.542, -15.086], [0.378, 0.758, -14.861], [0.267, 4.546, -14.675], [2.982, 2.696, -14.326], [5.453, 0.458, -13.876], [5.26, 4.546, -13.556], [5.812, 8.885, -13.627], [2.616, 6.881, -13.546], [8.05, 10.731, -13.317], [2.716, 0.824, -13.071], [7.393, 2.534, -13.022], [2.495, 4.206, -12.658], [2.18, 10.434, -12.59], [8.442, 7.34, -12.524], [4.755, 6.944, -11.794], [5.081, 10.856, -11.512], [1.085, 5.457, -11.253], [6.79, 0.677, -10.856], [1.146, 2.26, -11.009], [2.137, 7.803, -10.469], [7.378, 9.507, -10.587], [6.763, 6.403, -10.062], [3.564, 4.886, -10.096], [0.482, 11.531, -10.053], [6.109, 3.198, -9.672], [8.629, 4.392, -9.495], [3.197, 10.434, -9.442], [2.149, 1.864, -7.782], [6.536, 7.771, -7.681], [2.212, 7.719, -7.651], [4.328, 6.122, -7.542], [6.366, 1.501, -7.537], [0.105, 0.2, -7.492], [4.088, 0.083, -7.49], [0.106, 6.145, -7.44], [2.16, 3.054, -5.399], [0.0, 10.689, -5.399], [2.16, 9.162, -5.399], [0.0, 4.581, -5.399], [6.478, 3.054, -5.399], [4.319, 10.689, -5.399], [6.478, 9.162, -5.399], [4.319, 4.581, -5.399], [4.319, 6.108, -3.239], [2.16, 1.527, -3.239], [4.319, 12.216, -3.239], [2.16, 7.635, -3.239], [0.0, 6.108, -3.239], [6.478, 1.527, -3.239], [0.0, 12.216, -3.239], [6.478, 7.635, -3.239], [6.478, 9.162, -1.08], [4.319, 4.581, -1.08], [6.478, 3.054, -1.08], [4.319, 10.689, -1.08], [2.16, 9.162, -1.08], [0.0, 4.581, -1.08], [2.16, 3.054, -1.08], [0.0, 10.689, -1.08], [0.0, 0.0, 1.08], [6.478, 7.635, 1.08], [0.0, 6.108, 1.08], [6.478, 1.527, 1.08], [4.319, 0.0, 1.08], [2.16, 7.635, 1.08], [4.319, 6.108, 1.08], [2.16, 1.527, 1.08], [2.16, 3.054, 3.239], [0.0, 10.689, 3.239], [2.16, 9.162, 3.239], [0.0, 4.581, 3.239], [6.478, 3.054, 3.239], [4.319, 10.689, 3.239], [6.478, 9.162, 3.239], [4.319, 4.581, 3.239], [4.319, 6.108, 5.399], [2.16, 1.527, 5.399], [4.319, 0.0, 5.399], [2.16, 7.635, 5.399], [0.0, 6.108, 5.399], [6.478, 1.527, 5.399], [0.0, 0.0, 5.399], [6.478, 7.635, 5.399], [1.968, 9.31, 7.351], [4.324, 4.577, 7.54], [6.473, 9.138, 7.59], [6.564, 3.119, 7.604], [4.223, 10.807, 7.637], [8.498, 10.855, 7.656], [2.284, 2.87, 7.667], [0.176, 4.392, 8.276], [3.53, 0.836, 9.278], [1.897, 7.842, 9.607], [6.639, 7.266, 9.694], [4.005, 6.025, 9.73], [6.128, 1.706, 9.852], [4.082, 9.44, 10.108], [0.53, 10.297, 10.276], [0.218, 2.072, 10.576], [0.495, 5.825, 10.974], [2.508, 11.86, 11.611], [6.911, 9.444, 11.746], [3.188, 4.589, 11.958], [5.538, 12.253, 12.016], [5.885, 3.207, 12.228], [5.487, 6.537, 12.499], [8.53, 12.02, 12.891], [8.616, 3.778, 13.022], [8.41, 7.682, 13.257], [2.334, 1.952, 13.958], [4.406, 4.045, 14.11], [2.113, 9.909, 14.156], [2.119, 5.951, 14.274], [4.344, 8.016, 14.551], [4.582, 12.02, 14.628], [7.166, 1.766, 14.916], [7.037, 9.91, 15.026], [7.372, 5.778, 15.194], [0.619, 3.757, 15.331], [0.521, 11.929, 15.44], [0.466, 7.997, 15.533], [4.561, 5.951, 15.719], [4.471, 1.873, 15.779], [4.456, 9.986, 15.903], [5.552, 3.869, 16.293], [5.713, 7.928, 16.639], [5.698, 12.026, 16.727], [0.93, 1.776, 16.652], [0.908, 9.977, 16.77], [0.91, 5.854, 16.912], [2.779, 3.866, 17.012], [2.858, 12.048, 17.026], [2.835, 7.924, 17.124], [8.04, 12.029, 18.098], [8.08, 3.76, 18.07], [8.038, 7.897, 18.145], [5.191, 1.85, 18.628], [5.229, 5.877, 18.618], [5.279, 9.942, 18.624], [1.777, 1.822, 19.838], [1.746, 5.862, 19.863], [1.75, 9.965, 19.814], [3.714, 11.991, 19.976], [3.693, 3.874, 20.026], [3.674, 7.904, 20.039], [7.663, 1.844, 20.2], [7.663, 5.848, 20.235], [7.684, 9.952, 20.241], [0.166, 12.015, 20.962], [0.165, 3.847, 20.987], [0.205, 7.886, 21.027], [4.118, 1.813, 21.329], [4.093, 5.908, 21.357], [4.132, 9.95, 21.292], [6.106, 12.013, 21.398], [6.073, 3.86, 21.475], [6.101, 7.887, 21.457], [2.602, 11.964, 22.66], [2.575, 3.87, 22.744], [2.591, 7.952, 22.751], [8.451, 1.827, 23.091], [8.415, 5.882, 23.176], [8.482, 9.927, 23.077]]}}, {"contact_face": "(010)", "contact_strains_percent": [4.0, -3.6], "area_angstrom2": 79.1, "formula": "As41In38Ni30Y33", "electron_barrier_eV": -0.54, "hole_barrier_eV": 0.79, "interface_energy_J_per_m2": -0.93, "rough_electron_barriers_at_the_semiconductors_upper_and_lower_faces_from_the_field_in_its_middle_eV": [-0.7, -0.37], "k_mesh": [4, 4, 1], "largest_force_eV_per_angstrom": 0.048, "relaxation_settled": true, "thickest_mixed_layer_angstrom": 4.2, "contact_atoms": 63, "contact_atoms_over_3.6_angstrom_from_the_semiconductors": 31, "structure_from_the_learned_potential": {"lattice_angstrom": [[4.319, 6.108, 0.0], [-8.638, 6.108, 0.0], [-2.826, 2.595, 43.652]], "species": ["Ni", "Ni", "Y", "Y", "Ni", "Y", "Ni", "Y", "Ni", "Ni", "As", "Ni", "As", "Y", "Ni", "Y", "In", "In", "Y", "Y", "As", "In", "As", "As", "As", "Y", "In", "In", "In", "As", "In", "As", "As", "In", "As", "In", "In", "As", "In", "As", "In", "As", "In", "As", "In", "As", "In", "As", "In", "As", "In", "As", "In", "As", "In", "As", "In", "As", "In", "As", "In", "As", "In", "As", "In", "As", "In", "As", "In", "As", "In", "As", "In", "In", "As", "In", "As", "As", "In", "In", "As", "As", "As", "In", "In", "As", "In", "In", "As", "Y", "As", "As", "Y", "In", "In", "Y", "Y", "Ni", "Ni", "As", "As", "As", "Y", "Ni", "Y", "Y", "Ni", "Ni", "Y", "Ni", "Ni", "Ni", "Y", "Y", "Y", "Y", "Ni", "Ni", "Ni", "Ni", "Y", "Y", "Ni", "Ni", "Y", "Y", "Ni", "Ni", "Y", "Y", "Y", "Y", "Ni", "Ni", "Ni", "Ni", "Y", "Y", "Ni", "Ni", "Y", "Y"], "cartesian_positions_angstrom": [[-1.643, 9.769, -16.371], [-4.985, 7.552, -16.151], [2.34, 4.002, -16.183], [-7.478, 5.958, -16.141], [2.684, 6.894, -16.096], [-2.286, 6.826, -16.095], [-0.54, 4.575, -16.048], [-3.182, 3.254, -16.073], [-3.842, 9.586, -14.991], [-4.526, 5.351, -14.831], [-1.673, 8.926, -14.235], [3.469, 5.768, -14.107], [-5.926, 7.169, -14.022], [-0.233, 2.436, -14.054], [-1.879, 4.816, -13.978], [0.673, 6.334, -13.9], [-5.9, 9.718, -13.028], [-3.792, 3.673, -12.732], [-3.324, 6.942, -12.672], [-2.819, 11.01, -12.583], [-0.601, 0.697, -11.822], [-0.818, 4.665, -11.599], [-0.119, 7.513, -11.298], [-4.262, 8.994, -10.914], [-5.091, 5.309, -10.358], [-6.842, 7.842, -10.344], [-2.157, 2.464, -10.099], [-1.75, 8.985, -9.763], [3.275, 5.048, -9.731], [0.709, 4.251, -9.483], [-4.399, 6.088, -7.636], [-2.113, 7.541, -7.596], [-6.455, 7.694, -7.575], [0.112, 6.037, -7.564], [-2.157, 1.591, -7.559], [0.037, 0.074, -7.437], [-2.16, 9.162, -5.399], [-4.319, 4.581, -5.399], [-6.478, 9.162, -5.399], [-4.319, 10.689, -5.399], [-2.16, 3.054, -5.399], [0.0, 4.581, -5.399], [-4.319, 6.108, -3.239], [-2.16, 7.635, -3.239], [-8.638, 6.108, -3.239], [-6.478, 7.635, -3.239], [0.0, 6.108, -3.239], [-2.16, 1.527, -3.239], [-2.16, 9.162, -1.08], [-4.319, 4.581, -1.08], [-6.478, 9.162, -1.08], [-4.319, 10.689, -1.08], [-2.16, 3.054, -1.08], [0.0, 4.581, -1.08], [-4.319, 6.108, 1.08], [-2.16, 7.635, 1.08], [-8.638, 6.108, 1.08], [-6.478, 7.635, 1.08], [0.0, 6.108, 1.08], [-2.16, 1.527, 1.08], [-2.16, 9.162, 3.239], [-4.319, 4.581, 3.239], [-6.478, 9.162, 3.239], [-4.319, 10.689, 3.239], [-2.16, 3.054, 3.239], [0.0, 4.581, 3.239], [-4.319, 6.108, 5.399], [-2.16, 7.635, 5.399], [-8.638, 6.108, 5.399], [-6.478, 7.635, 5.399], [0.0, 6.108, 5.399], [-2.16, 1.527, 5.399], [-2.182, 9.218, 7.463], [2.152, 3.082, 7.511], [-0.017, 4.593, 7.55], [-2.123, 3.004, 7.592], [-4.333, 10.717, 7.588], [-4.296, 4.556, 7.609], [0.062, 6.177, 9.624], [-4.498, 6.207, 9.648], [-2.198, 7.692, 9.724], [-6.592, 7.772, 9.734], [2.312, 7.502, 9.775], [-4.168, 11.966, 9.935], [-2.652, 9.793, 11.375], [-0.011, 4.744, 11.858], [-6.302, 9.286, 11.938], [-1.706, 2.633, 12.074], [-4.877, 5.159, 12.148], [-2.317, 6.269, 12.302], [0.575, 1.371, 13.304], [-2.895, 8.514, 13.832], [-4.402, 10.899, 14.026], [1.568, 7.08, 14.3], [-3.63, 3.944, 14.388], [-5.387, 7.006, 14.559], [0.241, 4.012, 14.625], [-2.573, 6.427, 14.993], [-0.202, 1.078, 15.427], [-0.587, 6.403, 16.254], [-5.413, 9.482, 16.24], [-1.517, 2.623, 16.556], [-2.255, 8.923, 16.64], [-3.768, 11.337, 17.014], [2.225, 5.879, 17.264], [-3.171, 5.059, 17.255], [0.517, 8.382, 17.012], [-4.674, 7.441, 17.343], [1.114, 1.9, 17.563], [-0.336, 4.432, 17.548], [0.924, 4.149, 19.515], [-3.492, 7.116, 19.341], [-0.638, 6.651, 19.264], [-4.833, 9.582, 19.242], [-1.756, 2.663, 19.453], [-6.017, 5.549, 19.211], [4.183, 6.265, 19.409], [-0.198, 9.395, 19.213], [0.544, 8.316, 21.386], [-3.681, 11.295, 21.401], [2.158, 5.828, 21.396], [-2.168, 8.871, 21.396], [-0.445, 4.419, 21.395], [-4.713, 7.432, 21.354], [1.118, 1.966, 21.36], [-3.262, 5.066, 21.344], [0.857, 4.08, 23.377], [-3.442, 7.134, 23.423], [-0.641, 6.502, 23.44], [-4.926, 9.515, 23.387], [-1.695, 2.687, 23.421], [-5.961, 5.72, 23.439], [4.206, 6.336, 23.384], [-0.138, 9.403, 23.444], [0.554, 8.322, 25.446], [-3.725, 11.307, 25.341], [2.124, 5.752, 25.437], [-2.2, 8.926, 25.529], [-0.406, 4.385, 25.444], [-4.676, 7.445, 25.474], [1.089, 2.006, 25.458], [-3.195, 5.067, 25.559]]}, "structure_relaxed_in_r2scan": {"lattice_angstrom": [[4.319, 6.108, 0.0], [-8.638, 6.108, 0.0], [-2.827, 2.594, 43.612]], "species": ["Ni", "Ni", "Y", "Y", "Ni", "Y", "Ni", "Y", "Ni", "Ni", "As", "Ni", "As", "Y", "Ni", "Y", "In", "In", "Y", "Y", "As", "In", "As", "As", "As", "Y", "In", "In", "In", "As", "In", "As", "As", "In", "As", "In", "In", "As", "In", "As", "In", "As", "In", "As", "In", "As", "In", "As", "In", "As", "In", "As", "In", "As", "In", "As", "In", "As", "In", "As", "In", "As", "In", "As", "In", "As", "In", "As", "In", "As", "In", "As", "In", "In", "As", "In", "As", "As", "In", "In", "As", "As", "As", "In", "In", "As", "In", "In", "As", "Y", "As", "As", "Y", "In", "In", "Y", "Y", "Ni", "Ni", "As", "As", "As", "Y", "Ni", "Y", "Y", "Ni", "Ni", "Y", "Ni", "Ni", "Ni", "Y", "Y", "Y", "Y", "Ni", "Ni", "Ni", "Ni", "Y", "Y", "Ni", "Ni", "Y", "Y", "Ni", "Ni", "Y", "Y", "Y", "Y", "Ni", "Ni", "Ni", "Ni", "Y", "Y", "Ni", "Ni", "Y", "Y"], "cartesian_positions_angstrom": [[-1.661, 9.764, -16.393], [-4.951, 7.54, -16.138], [2.331, 4.0, -16.173], [-7.501, 5.961, -16.138], [2.68, 6.878, -16.104], [-2.262, 6.813, -16.092], [-0.538, 4.562, -16.043], [-3.174, 3.22, -16.072], [-3.833, 9.623, -14.975], [-4.45, 5.363, -14.822], [-1.659, 8.935, -14.249], [3.482, 5.753, -14.11], [-5.923, 7.142, -14.016], [-0.234, 2.46, -14.063], [-1.877, 4.802, -13.982], [0.685, 6.32, -13.871], [-5.863, 9.704, -13.048], [-3.763, 3.624, -12.772], [-3.312, 6.944, -12.674], [-2.799, 11.012, -12.566], [-0.63, 0.691, -11.847], [-0.82, 4.641, -11.594], [-0.168, 7.504, -11.279], [-4.24, 8.982, -10.898], [-5.09, 5.346, -10.332], [-6.846, 7.88, -10.373], [-2.214, 2.541, -10.051], [-1.752, 9.009, -9.759], [3.287, 5.051, -9.773], [0.704, 4.251, -9.465], [-4.406, 6.104, -7.664], [-2.114, 7.556, -7.576], [-6.462, 7.711, -7.572], [0.11, 6.054, -7.574], [-2.148, 1.581, -7.524], [0.049, 0.049, -7.484], [-2.16, 9.162, -5.399], [-4.319, 4.581, -5.399], [-6.478, 9.162, -5.399], [-4.319, 10.689, -5.399], [-2.16, 3.054, -5.399], [0.0, 4.581, -5.399], [-4.319, 6.108, -3.239], [-2.16, 7.635, -3.239], [-8.638, 6.108, -3.239], [-6.478, 7.635, -3.239], [0.0, 6.108, -3.239], [-2.16, 1.527, -3.239], [-2.16, 9.162, -1.08], [-4.319, 4.581, -1.08], [-6.478, 9.162, -1.08], [-4.319, 10.689, -1.08], [-2.16, 3.054, -1.08], [0.0, 4.581, -1.08], [-4.319, 6.108, 1.08], [-2.16, 7.635, 1.08], [-8.638, 6.108, 1.08], [-6.478, 7.635, 1.08], [0.0, 6.108, 1.08], [-2.16, 1.527, 1.08], [-2.16, 9.162, 3.239], [-4.319, 4.581, 3.239], [-6.478, 9.162, 3.239], [-4.319, 10.689, 3.239], [-2.16, 3.054, 3.239], [0.0, 4.581, 3.239], [-4.319, 6.108, 5.399], [-2.16, 7.635, 5.399], [-8.638, 6.108, 5.399], [-6.478, 7.635, 5.399], [0.0, 6.108, 5.399], [-2.16, 1.527, 5.399], [-2.193, 9.212, 7.493], [2.166, 3.083, 7.532], [-0.014, 4.593, 7.533], [-2.123, 3.0, 7.619], [-4.329, 10.738, 7.587], [-4.296, 4.562, 7.583], [0.072, 6.19, 9.617], [-4.475, 6.207, 9.654], [-2.186, 7.693, 9.719], [-6.57, 7.771, 9.731], [2.317, 7.53, 9.786], [-4.149, 11.98, 9.997], [-2.64, 9.79, 11.404], [0.003, 4.725, 11.813], [-6.325, 9.254, 11.956], [-1.821, 2.691, 12.112], [-4.79, 5.088, 12.084], [-2.285, 6.256, 12.319], [0.555, 1.322, 13.293], [-2.916, 8.508, 13.846], [-4.442, 10.848, 13.983], [1.518, 7.098, 14.34], [-3.644, 3.98, 14.48], [-5.396, 7.024, 14.545], [0.136, 4.02, 14.599], [-2.546, 6.428, 15.011], [-0.222, 1.052, 15.437], [-0.587, 6.406, 16.299], [-5.415, 9.483, 16.24], [-1.504, 2.644, 16.558], [-2.222, 8.962, 16.658], [-3.799, 11.356, 17.094], [2.212, 5.879, 17.283], [-3.152, 5.08, 17.282], [0.544, 8.378, 17.001], [-4.625, 7.468, 17.322], [1.122, 1.889, 17.553], [-0.31, 4.432, 17.553], [0.898, 4.156, 19.523], [-3.485, 7.107, 19.343], [-0.647, 6.675, 19.277], [-4.862, 9.54, 19.251], [-1.733, 2.662, 19.46], [-5.975, 5.57, 19.242], [4.247, 6.219, 19.38], [-0.162, 9.431, 19.223], [0.539, 8.312, 21.391], [-3.701, 11.29, 21.413], [2.164, 5.822, 21.375], [-2.163, 8.901, 21.386], [-0.442, 4.407, 21.409], [-4.711, 7.415, 21.356], [1.126, 1.962, 21.356], [-3.24, 5.065, 21.369], [0.83, 4.09, 23.377], [-3.429, 7.157, 23.4], [-0.644, 6.505, 23.417], [-4.954, 9.482, 23.374], [-1.707, 2.659, 23.438], [-5.957, 5.71, 23.432], [4.223, 6.316, 23.365], [-0.118, 9.411, 23.427], [0.523, 8.338, 25.433], [-3.743, 11.298, 25.295], [2.108, 5.747, 25.419], [-2.218, 8.925, 25.487], [-0.405, 4.375, 25.441], [-4.667, 7.423, 25.447], [1.108, 1.998, 25.455], [-3.167, 5.081, 25.543]]}}], "notes_on_the_results": {"notes": ["at electron barriers under 0.11 eV the Fermi level is inside r²SCAN's own conduction band, whose electrons may hold the barrier up", "in all of its cells the two crystals have mixed, so the interface isn't abrupt: the barrier there is that of the mixed layer found, and not of the contact's own crystal and face, and the interface energy includes the heat of that reaction, as far as this thin cell and short search let it go", "the search could add or remove atoms at the chemical potentials given, as if from a reservoir, and the interface energy includes what that gained; had the two crystals been their only source, with pure elements left over, the same cells would give −0.77 J/m², or less if those elements reacted in turn"]}, "run_times": ["structure search with the learned potential PET-MAD, 2 runs (142 to 178 atoms): 762 to 1,209 s each on 16 vCPUs (AMD EPYC).", "r²SCAN relaxation in our DFT code (178 atoms): 178 s on 60 vCPUs (AMD EPYC).", "r²SCAN single point in our DFT code (178 atoms): 604 s on 60 vCPUs (AMD EPYC).", "r²SCAN relaxation in our DFT code (142 atoms): 284 s on 16 vCPUs (AMD EPYC).", "r²SCAN single point in our DFT code (142 atoms): 299 s on 60 vCPUs (AMD EPYC)."]}